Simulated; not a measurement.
{"formula": "CaHfF6", "space_group": "Cmme", "property": "effective masses", "method": {"name": "r²SCAN without spin–orbit coupling or phonons, as the bare bands' conductivity masses, averaged over each edge's carriers at 300 K", "program": "The DFT code and BoltzTraP2 26.3.1"}, "notes": ["A carrier's mass is the harmonic mean over directions.", "The distance to the next band is the least at one k-point, among the states within 0.1 eV of the edge.", "Coordinates of k are in the reciprocal axes of the conventional cell.", "The remaining notes are on the crystal's structure and ground state.", "The gap of a halide in r²SCAN is typically 25 to 35% too narrow, by our tests."], "caution": "Some of these results are doubtful; see the notes after them.", "structure": {"cell": {"a": 7.453, "b": 10.535, "c": 5.16}, "sites": [["Ca", "4g", 0, 0.25, 0.469], ["Hf", "4a", 0.25, 0, 0], ["F", "8m", 0, 0.0834, 0.1585], ["F", "16o", 0.1822, 0.1288, 0.7301]], "relaxed_in": "r²SCAN", "starting_structure": "a calculated one from the Open Quantum Materials Database"}, "values": {"electron_mass_mₑ": 8.7, "electron_masses_by_direction_mₑ": {"along b": 4.6, "along a": 9.3, "along c": 45}, "electron_density_of_states_mass_mₑ": 11, "effective_density_of_conduction_states_at_300_K_per_cm3": 9.4e+20, "conduction_bottom_at": "zone-boundary point k = (0, 1, 0)", "distance_to_the_next_conduction_band_eV": 0.07, "hole_mass_mₑ": 3.4, "hole_masses_by_direction_mₑ": {"along a": 2.2, "along c": 3.7, "along b": 6.5}, "hole_density_of_states_mass_mₑ": 3.7, "effective_density_of_valence_states_at_300_K_per_cm3": 1.8e+20, "valence_top_at": "zone-boundary point k = (0, 1, 0)", "distance_to_the_next_valence_band_eV": 0.06}, "ground_state": {"method": "r²SCAN", "program": "dft", "energy_above_hull_meV_per_atom": 13, "magnetic_order": "none"}, "notes_on_the_results": {"notes": ["The remaining notes are on the crystal's structure and ground state.", "Another structure of this formula, one from our own calculations in space group P4_2/m, lies 7 meV per atom below the crystal."], "on_the_method": {"known_error": "We have no test on bands as narrow as its electrons' and holes', whose masses depend strongly on the functional, and whose real carriers often hop as small polarons."}}, "run_times": {"this_property": ["r²SCAN single point with band energies (16 atoms, 54 k-points, bands at 54 k-points): 15 s on 4 vCPUs (AMD EPYC).", "r²SCAN single point with band energies, 4 runs (16 atoms, 54 k-points): from 11 s (bands at 186 k-points) to 15 s (bands at 320 k-points) on 16 vCPUs, summing to 51 s.", "BoltzTraP2, band interpolation and Boltzmann transport (16 atoms, 9 bands, 469 irreducible k-points): 7 s on 4 vCPUs (AMD EPYC).", "Together these used 15 vCPU-minutes."]}}